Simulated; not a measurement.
{"formula": "AgGeF5", "space_group": "C2/c", "property": "phonon spectrum", "method": {"name": "harmonic phonons by finite displacements in r²SCAN", "program": "Our DFT code for the forces and phonopy 4.13 for the dynamical matrices, with our own scripts for the force constants, their interpolation and the sums", "known_error": "In our tests of r²SCAN, 11 of 136 crystals with a measured structure had an imaginary mode, and in 7 crystals whose lowest mode was at 20i to 73i cm⁻¹, VASP's lay within 9 cm⁻¹ of it. Those tests had phonopy's usual interpolation, and not this one, which hasn't been tested against measurement. It's least sure for the softest sound waves, which it can make too stiff or too soft, above all in layers, chains or molecules."}, "notes": ["The force constants are from frozen waves at 6 distinct wavevectors, on a superlattice that is at least 10 Å across.", "The LO–TO splitting is from Born charges and ε∞ found by perturbation theory in our DFT code with r²SCAN.", "The optical frequencies at Γ are without the shift of the longitudinal modes.", "The zone's boundary is listed only where a wave doubles the cell.", "A negative frequency is an imaginary one.", "Wavevectors q are in the reciprocal axes of the conventional cell.", "The remaining notes are on the crystal's structure and ground state.", "r²SCAN puts Cu's and Ag's filled d levels too high, so such a compound's gap is typically 1 to 2 eV too narrow, and can close."], "caution": "Some of these results are doubtful; see the notes after them.", "structure": {"cell": {"a": 8.725, "b": 6.574, "c": 7.499, "beta": 112.76}, "sites": [["Ag", "4e", 0, 0.478, 0.25], ["Ge", "4a", 0, 0, 0], ["F", "4e", 0, 0.05, 0.25], ["F", "8f", 0.0641, 0.2564, 0.9979], ["F", "8f", 0.2082, 0.0794, 0.6059]], "relaxed_in": "r²SCAN", "starting_structure": "a calculated one from the Alexandria database"}, "values": {"has_imaginary_modes": true, "most_imaginary_frequency_cm-1": -43, "most_imaginary_at": "q = (1, 0, 0)", "highest_frequency_cm-1": 726, "optical_frequencies_at_gamma_cm-1": [-37, 38, 59, 68, 82, 82, 100, 107, 119, 122, 123, 131, 162, 166, 200, 201, 207, 214, 220, 245, 300, 306, 308, 316, 324, 332, 334, 339, 393, 470, 493, 510, 511, 617, 624, 631, 654, 670, 672], "highest_longitudinal_frequency_at_gamma_cm-1": 726, "frequencies_at_zone_boundary_cm-1": {"q = (1, 0, 0)": [-43, 18, 27, 28, 33, 47, 65, 84, 94, 100, 103, 112, 122, 128, 134, 169, 171, 190, 203, 208, 216, 220, 244, 299, 308, 311, 317, 331, 337, 342, 346, 390, 466, 510, 510, 552, 622, 629, 630, 653, 675, 685], "q = (1/2, 1/2, 0)": [-40, 31, 45, 50, 55, 56, 65, 75, 77, 87, 98, 106, 123, 140, 144, 163, 169, 195, 195, 207, 220, 222, 244, 299, 309, 309, 319, 328, 336, 336, 354, 390, 462, 500, 510, 520, 626, 631, 637, 652, 669, 711], "q = (1, 0, 1/2)": [-8, -8, 43, 43, 52, 52, 81, 81, 86, 86, 106, 106, 136, 136, 152, 152, 177, 177, 191, 191, 264, 264, 278, 278, 311, 311, 330, 330, 335, 335, 339, 339, 485, 485, 529, 529, 626, 626, 646, 646, 682, 682], "q = (1/2, 1/2, 1/2)": [-2, 29, 30, 40, 47, 59, 76, 83, 94, 102, 113, 117, 132, 136, 148, 152, 178, 178, 183, 184, 265, 267, 278, 281, 308, 312, 324, 326, 335, 338, 344, 349, 481, 484, 505, 522, 632, 640, 645, 649, 675, 689], "q = (0, 0, 1/2)": [25, 25, 50, 50, 59, 59, 81, 81, 90, 90, 112, 112, 129, 129, 148, 148, 178, 178, 190, 190, 267, 267, 278, 278, 311, 311, 330, 330, 337, 337, 361, 361, 498, 498, 513, 513, 620, 620, 647, 647, 679, 679]}, "dispersion_cm-1": {"(ζ, 0, 0)": {"ζ = 0": [-37, 0, 0, 0, 38, 59, 69, 82, 82, 100, 107, 119, 121, 131, 143, 162, 166, 200, 201, 207, 214, 221, 245, 300, 306, 310, 316, 332, 334, 339, 344, 393, 470, 493, 510, 511, 621, 624, 631, 654, 672, 726], "ζ = 1/2*": [-36, 16, 21, 44, 47, 57, 59, 75, 88, 105, 105, 108, 109, 133, 144, 166, 169, 193, 204, 208, 214, 221, 246, 298, 306, 311, 317, 331, 335, 342, 345, 390, 472, 510, 513, 520, 621, 627, 631, 652, 671, 708], "ζ = 1": [-43, 18, 27, 28, 33, 47, 65, 84, 94, 100, 103, 112, 122, 128, 134, 169, 171, 190, 203, 208, 216, 220, 244, 299, 308, 311, 317, 331, 337, 342, 346, 390, 466, 510, 510, 552, 622, 629, 630, 653, 675, 685]}, "(0, ζ, 0)": {"ζ = 0": [-37, 0, 0, 0, 38, 59, 68, 82, 82, 107, 116, 121, 123, 131, 134, 162, 166, 200, 201, 207, 214, 220, 246, 300, 306, 308, 316, 324, 334, 339, 356, 400, 470, 493, 510, 511, 617, 631, 654, 661, 670, 697], "ζ = 1/2*": [-42, 18, 39, 50, 51, 60, 63, 66, 79, 89, 116, 122, 124, 131, 133, 164, 166, 195, 196, 208, 220, 221, 243, 298, 308, 311, 321, 327, 334, 342, 353, 390, 461, 508, 510, 512, 628, 628, 653, 662, 676, 683], "ζ = 1": [-43, 18, 27, 28, 33, 47, 65, 84, 94, 100, 103, 112, 122, 128, 134, 169, 171, 190, 203, 208, 216, 220, 244, 299, 308, 311, 317, 331, 337, 342, 346, 390, 466, 510, 510, 552, 622, 629, 630, 653, 675, 685]}, "(0, 0, ζ)": {"ζ = 0": [-37, 0, 0, 0, 38, 59, 71, 82, 82, 100, 107, 119, 121, 123, 131, 162, 175, 201, 207, 214, 218, 245, 300, 300, 306, 313, 316, 332, 334, 339, 349, 393, 470, 493, 511, 552, 617, 624, 631, 654, 672, 686], "ζ = 1/4*": [-18, 20, 27, 39, 52, 65, 68, 78, 95, 100, 103, 115, 116, 134, 146, 154, 173, 180, 191, 214, 242, 256, 288, 296, 306, 312, 325, 332, 335, 339, 351, 382, 481, 495, 510, 539, 618, 623, 638, 652, 674, 684], "ζ = 1/2": [25, 25, 50, 50, 59, 59, 81, 81, 90, 90, 112, 112, 129, 129, 148, 148, 178, 178, 190, 190, 267, 267, 278, 278, 311, 311, 330, 330, 337, 337, 361, 361, 498, 498, 513, 513, 620, 620, 647, 647, 679, 679]}}, "density_of_states": {"bin_width_cm-1": 40, "percent_of_modes": [6, 10, 11, 8, 8, 5, 5, 7, 12, 2, 0, 2, 6, 1, 0, 6, 6, 2, 0], "percent_imaginary": 1.9}, "mean_frequency_cm-1": null, "zero_point_energy_meV_per_atom": null, "vibrational_entropy_J_per_K_mol_atoms": null, "isochoric_heat_capacity_J_per_K_mol_atoms": null}, "ground_state": {"method": "r²SCAN", "program": "our DFT code", "energy_above_hull_meV_per_atom": 18, "magnetic_order": "none"}, "notes_on_the_results": {"notes": ["For the interpolation, each force constant, apart from the dipoles' part, which is summed by Ewald's method, is shared among its pair's periodic images, with weights that fall as the seventh power of their distance, and the shares are then adjusted to meet Born and Huang's conditions of rotational invariance and zero stress. That leaves the modes at the superlattice's own wavevectors as they were calculated.", "There are imaginary modes at 5 of the 6 wavevectors that were calculated. The lowest calculated mode is 43i cm⁻¹ at the zone-boundary point q = (1, 0, 0). It has 97% of its kinetic energy on F. F moves furthest. So the crystal would distort at 0 K, unless zero-point motion prevents it. Heat can make such a structure stable, which harmonic phonons can't show.", "The sums over the modes don't count as values, since they need every mode to be real. With every imaginary mode, which is 1.9% of all, taken as a real one of the same size, the sums over the zone give a mean frequency of 279 cm⁻¹, a zero-point energy of 51.9 meV per atom, and at 298 K an entropy of 29.0 and a heat capacity of 20.6 J/(K·mol of atoms). The lowest gap in the spectrum runs from 400 to 461 cm⁻¹.", "The dispersion's lines are in the reciprocal axes of the conventional cell, and run from Γ up to the wave that doubles the primitive cell. A point with * is interpolated, which is least sure for the lowest branches, and can make a real mode imaginary, or an imaginary one real. At ζ = 0 the longitudinal modes have their shift for that direction.", "The remaining notes are on the crystal's structure and ground state.", "The crystal lies 18 meV per atom above another structure of this formula, one from Alexandria in space group C2/c too but with its atoms arranged differently."]}, "run_times": {"this_property": ["Our DFT code, r²SCAN single point, 27 runs (14 atoms, 96 k-points): 20 to 41 s each on 4 vCPUs (Intel Xeon), summing to 15 min.", "Our DFT code, r²SCAN single point, 81 runs (28 atoms, 48 k-points): 7 to 42 s each on 16 vCPUs, summing to 31 min.", "Our DFT code, r²SCAN DFPT permittivity and Born charges with their ground state (14 atoms, 75 k-points, further k-points of its own for the field's response): 41 s on 16 vCPUs (Intel Xeon).", "phonopy, phonon spectrum and thermal properties from given force constants (14 atoms): 4 s on 4 vCPUs (AMD EPYC).", "phonopy, phonon spectrum and thermal properties from given force constants (14 atoms): 15 s on 1 vCPU (Intel Xeon).", "phonopy, phonon density of states from given force constants (14 atoms): 5 s on 1 vCPU (Intel Xeon).", "phonopy, phonon dispersion from given force constants (14 atoms): 1 s on 1 vCPU (Intel Xeon).", "Together these used 9.5 vCPU-hours."]}}